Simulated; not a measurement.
{"material": "bilayer CuCl(OH)", "family": "bilayers of layered halides, oxides and other crystals", "design": {"layer": "CuCl(OH)"}, "joint": "bilayer CuCl(OH)", "method": "Two layers in vacuum, at 0 K, with their atoms and lattice relaxed in r²SCAN+rVV10 (PAW, 500 eV, and 700 eV for the lattice). They are also pressed up to 1.2 Å closer and relaxed again, and the lower minimum is kept. Stiffnesses are those between the layers' centres of mass, with each plane of atoms free to move as a whole, and that for shear is the mean of two directions. The parted layers keep the joint's lattice. Where a crystal has two unlike gaps that alternate, only one is calculated. Band gaps are found on a k-mesh, where any spin–orbit shift is r²SCAN's, and any shift to HSE06 is interpolated from a mesh that may be coarser. Energies and forces have no spin–orbit coupling or dipole correction. No other stacking, magnetic order or charge-density wave is sought.", "check_against_measurements": {"summary": "The gap was compared with those of 43 bulk crystals (Crystallography Open Database), 36 of them with halogens outermost. On the 40 that gave a value it was 0.02 Å too wide on average, and 0.11 Å off in a change between two of them, against 1.0 Å for predicting none. Only three had gaps under 2 Å, which came out about 0.16 Å too narrow, and without them the error is 0.09 Å against 0.46. All but one had at most 8 atoms in a layer's cell, as only half of the list does. The comparison leaves out hydroxides, which are unchecked, and five layers with pnictogens outermost that had been compared earlier, one of which was 1.1 Å wider than its bulk crystal. The stiffnesses were compared with 13 crystals' each, nearly all from a bulk crystal's elastic constants or vibrations, which needn't be a bilayer's. A change in the shear stiffness was off by a factor of 2.3, against 2.7 for predicting none, and one in the normal stiffness by a factor of 2.6, which is no better than predicting none. Without that same pnictogen the factors are 1.5 and 1.9. The work of separation is unchecked.", "properties": {"gap between the layers": {"bar": "met", "least_change_taken_as_resolved": "0.35 Å"}}, "failed": {"normal stiffness": "an error in a change of 0.96 in the logarithm, against a bar of 0.25 and 0.88 for predicting no change"}}, "start": "The layers began as they lie in a library's structure of the crystal, in space group 14, which a learned potential had relaxed. Their gap began at 1.93 Å. Once relaxed, they were pressed 1.0 Å closer and relaxed again, which led to a minimum 0.032 J/m² lower than the first, whose gap was 2.02 Å. The results are the lower one's.", "spins": "The spins began parallel. In one layer as it began, they lower the cell's energy by 0.97 eV. The cell's moment is 8.00 μB.", "k_mesh": [9, 9], "values": {"normal_stiffness_GPa_per_nm": 108.4, "breathing_mode_per_cm": 53.5, "breathing_mode_share_of_rigid_motion": 0.88, "shear_stiffness_GPa_per_nm": 15.3, "shear_modes_per_cm": [18.3, 20.9], "gap_between_outermost_nuclei_angstrom": 1.934, "nearest_atoms": "H–Cl", "nearest_distance_angstrom": 2.28, "work_of_separation_J_per_m2": 0.407, "rigid_pull_angstrom_and_J_per_m2": [[-0.36, 0.1577], [-0.18, 0.0302], [0.0, 0.0], [0.18, 0.0181], [0.36, 0.0572], [0.54, 0.1027], [0.72, 0.1474], [0.9, 0.188], [1.08, 0.2235]], "one_layer_as_it_lies_in_the_joint": {"method": "HSE06 without spin–orbit coupling", "band_gap_eV": 3.34}, "bilayer": {"method": "HSE06 without spin–orbit coupling", "band_gap_eV": 3.25}}, "structure_before_relaxing": {"lattice_angstrom": [[5.6675, 0.0, 0.0], [0.0, 6.796, 0.0], [0.0, 0.0, 25.92]], "symbols": ["Cu", "Cu", "O", "Cl", "Cu", "Cu", "O", "Cl", "O", "Cl", "Cl", "O", "H", "H", "H", "H", "Cu", "Cu", "O", "Cl", "Cu", "Cu", "O", "Cl", "O", "Cl", "Cl", "O", "H", "H", "H", "H"], "positions_angstrom": [[1.284, 4.235, 10.46], [4.118, 5.959, 10.46], [2.016, 2.391, 10.843], [5.328, 4.028, 11.995], [3.838, 2.561, 9.977], [1.004, 0.837, 9.977], [3.105, 4.405, 9.594], [5.461, 2.768, 8.443], [0.272, 5.789, 9.594], [2.494, 6.167, 11.995], [2.628, 0.63, 8.443], [4.85, 1.007, 10.843], [2.087, 2.245, 11.816], [3.035, 4.551, 8.621], [0.201, 5.643, 8.621], [4.92, 1.153, 11.816], [4.391, 4.235, 15.943], [1.557, 5.959, 15.943], [5.123, 2.391, 16.326], [2.767, 4.028, 17.477], [1.277, 2.561, 15.46], [4.11, 0.837, 15.46], [0.545, 4.405, 15.077], [2.901, 2.768, 13.925], [3.378, 5.789, 15.077], [5.601, 6.167, 17.477], [0.067, 0.63, 13.925], [2.289, 1.007, 16.326], [5.193, 2.245, 17.299], [0.474, 4.551, 14.104], [3.308, 5.643, 14.104], [2.36, 1.153, 17.299]], "layer": [0, 0, 0, 0, 0, 0, 0, 0, 0, 0, 0, 0, 0, 0, 0, 0, 1, 1, 1, 1, 1, 1, 1, 1, 1, 1, 1, 1, 1, 1, 1, 1]}, "structure": {"lattice_angstrom": [[6.2076, 0.0, 0.0], [0.0, 6.1095, 0.0], [0.0, 0.0, 25.92]], "symbols": ["Cu", "Cu", "O", "Cl", "Cu", "Cu", "O", "Cl", "O", "Cl", "Cl", "O", "H", "H", "H", "H", "Cu", "Cu", "O", "Cl", "Cu", "Cu", "O", "Cl", "O", "Cl", "Cl", "O", "H", "H", "H", "H"], "positions_angstrom": [[2.674, 3.832, 10.15], [5.777, 5.332, 10.15], [3.372, 2.277, 11.028], [6.479, 3.769, 11.767], [5.596, 2.26, 10.207], [2.492, 0.795, 10.207], [4.92, 3.825, 9.323], [8.004, 2.366, 8.584], [1.816, 5.339, 9.323], [3.375, 5.395, 11.767], [4.9, 0.689, 8.584], [6.476, 0.777, 11.028], [3.249, 2.298, 11.993], [5.041, 3.792, 8.366], [1.937, 5.373, 8.366], [6.352, 0.757, 11.993], [3.416, 3.85, 15.713], [0.313, 5.314, 15.713], [4.092, 2.284, 16.597], [1.008, 3.744, 17.336], [0.131, 2.277, 15.77], [3.235, 0.777, 15.77], [-0.567, 3.832, 14.892], [2.534, 2.34, 14.153], [2.537, 5.332, 14.892], [4.112, 5.421, 17.336], [-0.57, 0.714, 14.153], [0.989, 0.77, 16.597], [3.972, 2.318, 17.554], [-0.444, 3.812, 13.927], [2.66, 5.353, 13.927], [0.868, 0.737, 17.554]], "layer": [0, 0, 0, 0, 0, 0, 0, 0, 0, 0, 0, 0, 0, 0, 0, 0, 1, 1, 1, 1, 1, 1, 1, 1, 1, 1, 1, 1, 1, 1, 1, 1]}, "run_times": ["r²SCAN+rVV10 single points, 2 runs (16 atoms): 25 to 29 s each on 16 vCPUs (AMD EPYC, Intel Xeon).", "r²SCAN+rVV10 relaxation of the lattice in the DFT code, 3 runs (32 atoms): 280 to 2,454 s each on 16 vCPUs (AMD EPYC, Intel Xeon).", "r²SCAN+rVV10 relaxation, 3 runs (16 to 32 atoms): 71 to 235 s each on 16 vCPUs (AMD EPYC).", "r²SCAN+rVV10 single points, 89 runs (32 atoms): 35 to 272 s each on 16 vCPUs (AMD EPYC, Intel Xeon).", "r²SCAN+rVV10 band edges, 4 runs (16 to 32 atoms): 33 to 108 s each on 16 vCPUs (AMD EPYC, Intel Xeon).", "HSE06 band edges, 2 runs (16 to 32 atoms): 303 to 933 s each on 16 vCPUs (AMD EPYC)."]}